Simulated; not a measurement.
{"formula": "Ta2N3", "space_group": "Pnma", "property": "barrier to an atom's migration", "of": {"atom": "N", "mechanism": "interstitial", "path": "the easiest"}, "method": {"name": "r²SCAN in a supercell, on paths from nudged elastic bands in the learned potential PET-OMat", "program": "The DFT code, with UPET 0.3.1 and ASE 3.30 for the paths"}, "notes": ["The barrier is the least energy, above the lowest form of one isolated interstitial, at which the hops that were found join into an endless path. The energy to make the interstitial, its binding to other defects, and zero-point motion are left out.", "The potential's own figures, the hops' lengths and the size corrections come from structures that the learned potential PET-OMat relaxed and DFT didn't. The potential was trained on PBE.", "Each energy has its own size correction, for the strain between the defect and its periodic copies, which the potential finds in a cell of 320 atoms.", "Within one search, any second potential only recalculates the energies, with no atom moved, and its figures aren't given here.", "The search follows a limited number of forms and hops, and can miss a lower path.", "Fixed settings of the search for hops, unless a run says otherwise: BFGS relaxes the defect's forms to 0.015 eV/Å or for 150 steps, whichever comes first. Each hop is first relaxed halfway along, in up to 5 of the roomiest ways past the atoms in between. Only hops that may bear on a barrier, and a few more, get a band, by one of those ways. Another way gets one only if its middle lies below that band's top, so a lower way can be missed. A band starts with 5 to 9 images between its ends, and has springs of 1 eV/Å² and the improved tangent. FIRE moves it to 0.3 eV/Å or for 25 steps, and then, with its top image climbing and looser limits for the others, to 0.04 eV/Å or for 80 steps. A band that passes a resting place is split there. A top image that hasn't settled is then moved on its own, by BFGS. A hop is given up if its ends relax to other places, if over 0.12 eV/Å is left on its top image, or if an atom jumps over 2.2 Å between images. In a larger cell BFGS relaxes each form and saddle to 0.01 eV/Å or for 110 steps, with a saddle kept from moving along its band. Any band still running 120 minutes into the search is stopped, and so is any relaxation at 180 minutes.", "Fixed settings of DFT's correction of a hop: it takes up to 10 quasi-Newton steps, which start from the potential's force constants and move no atom over 0.2 Å. They end once the next is predicted to change the energy by under 0.02 eV, or 0.06 after the last that is allowed, and that change is added. A saddle whose first forces reach 0.15 eV/Å (rms) is also tested by a step off it, if any step is left.", "The values leave out spin–orbit coupling."], "caution": "Some of these results are doubtful; see the notes after them.", "structure": {"cell": {"a": 8.19, "b": 2.981, "c": 8.148}, "sites": [["Ta", "4c", 0.021, 0.25, 0.1869], ["Ta", "4c", 0.1938, 0.25, 0.5051], ["N", "4c", 0.121, 0.25, 0.9515], ["N", "4c", 0.2802, 0.25, 0.1998], ["N", "4c", 0.4535, 0.25, 0.8747]], "relaxed_in": "r²SCAN", "starting_structure": "a calculated one from the Materials Cloud three-dimensional crystals database, as copied in the data set Massive Atomic Diversity"}, "values": {"barrier_eV": 0.97, "path_crosses_the_crystal": "along b", "hops_calculated_in_DFT": [{"between": "form A and form C", "length_Å": 1.92, "saddle_above_the_lowest_form_eV": 0.97}], "neighbours_of_the_atom_that_moves_farthest": {"at_the_limiting_saddle": "2 Ta at 1.95 to 2.11 Å and 1 N at 1.34 Å", "nearest_other_atom_there": "N at 1.99 Å", "nearest_Ta_there_had_they_not_moved": "1.54 to 2.01 Å", "nearest_Ta_when_it_is_on_its_lattice_site": "4 at 2.13 to 2.19 Å"}, "size_correction_in_the_barrier_eV": -0.09, "by_the_learned_potential_alone": {"barrier_eV": 0.78, "energies_along_the_limiting_hop_without_size_correction_eV": [0.0, 0.37, 0.85, 0.73, 0.56, 0.63, 0.86, 0.59, 0.36, 0.58, 0.87, 0.6, 0.56], "limiting_hop_bows_by_Å": 0.3}}, "ground_state": {"method": "r²SCAN", "program": "dft", "energy_above_hull_meV_per_atom": 55, "magnetic_order": "none"}, "notes_on_the_results": {"notes": ["The supercell has 80 atoms and repeats every 10.1 Å, with the crystal's lattice held. The interstitial is neutral, since the crystal is a metal. PET-MAD was tried first, but didn't reach the saddle of a hop that might decide the barrier.", "As the potential relaxes it, without DFT, the interstitial can rest in several forms. Form A is at (0.21, 0.15, 0.25), with 2 Ta at 1.94 to 2.12 Å and 1 N at 1.29 Å. Form B, which is 0.45 eV higher, is at (0.13, 0.03, 0.96), with 3 Ta at 1.95 to 2.17 Å and 1 N at 1.30 Å. Form C, which is 0.48 eV higher, is at (0.20, 0.65, 0.17), with 3 Ta at 1.96 to 2.18 Å and 1 N at 1.37 Å.", "As the potential relaxes it, form A has equivalent places 0.6 Å apart, which the search counts as one. No saddle was sought for the step between them, so if the path needs that step, the barrier may be higher.", "In the potential, and before any correction for the cell's size, the limiting hop has a resting place on the way, 0.51 eV below the saddle.", "On the potential's interstitial and saddle, r²SCAN found forces of 0.27 eV/Å (rms). Relaxing them in r²SCAN moved atoms by up to 0.13 Å. That took 3 steps for the interstitial and 8 steps for the saddle.", "Of 40 candidate hops, the potential has a finished band for 6. With no correction for the cell's size, it has the limiting hop's top at 0.87 eV. The lowest hops that this calculation left to the potential are one from form C to form C, in which 2 atoms move, but not in step, by 2.89 and 2.10 Å, with its top at 2.64 eV; one from form B to form C, in which 2 atoms move together, by 2.41 and 1.39 Å, at 2.83 eV; one from form B to form B, in which 2 atoms move together, by 2.41 and 2.39 Å, at 2.95 eV. Those with no finished band include one from form B to form B, of 0.66 Å, whose roughly relaxed middle lies at 0.51 eV.", "No barrier is given for all three directions, since the search in the learned potential failed to reach the saddle of a hop that may decide the barrier, and a second search, in PET-OMat, gave no sound path either."]}, "run_times": {"this_property": ["The learned potential PET-MAD, relaxations and nudged elastic bands for an interstitial's hops, then single points of the smaller cell in PET-OMat (81 atoms, at least 1 path, minima and saddles relaxed again with 321 atoms): 2.0 h on 16 vCPUs (AMD EPYC).", "The learned potential PET-OMat, relaxations and nudged elastic bands for an interstitial's hops, then single points of the smaller cell in PET-MAD (81 atoms, at least 6 paths, minima and saddles relaxed again with 321 atoms): 85 min on 16 vCPUs (AMD EPYC).", "The learned potential PET-OMat, finite-difference Hessian to precondition DFT's steps, 2 runs (81 atoms): 93 s each on 4 vCPUs (AMD EPYC).", "r²SCAN single point, 13 runs (81 atoms, 4×4×4 k-mesh): 2.0 to 3.5 min each on 16 vCPUs (AMD EPYC), summing to 31 min.", "Together these used 63 vCPU-hours."]}}